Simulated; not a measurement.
{"formula": "SrAg3In4", "space_group": "P4/mmm", "property": "relaxed structure and formation energy", "method": {"name": "r²SCAN", "program": "dft", "known_error": "On alloys and other crystals with few anions or none in our tests, it missed measured formation enthalpies by 0.05 eV per atom and volumes by 1.5% on average. Its competing phases and elements may have used any of our builds. Put on one zero, their energies agreed within 0.13 meV per atom in nine of ten, but about one magnetic run in fifty ended in another state."}, "notes": ["A learned potential took the relaxation's first steps, and DFT finished it. No distortion of lower symmetry was looked for, except any that an order of spins or orbitals brings, so the crystal may be unstable against one.", "The hull is built from a list of measured and predicted phases of these elements, in the same method. Most of those were relaxed by a learned potential and then loosely by DFT, which in a few left the potential's cell as it was.", "In our tests the cohesive energies of 22 transition metals missed by 0.4 eV per atom on average, and a compound carries its elements' errors in proportion.", "The states at the Fermi level are averaged over about 0.1 eV.", "A label such as Ag1 counts that element's sites, in the structure's order.", "The formation energy is relative to fcc Sr (ferromagnetic in r²SCAN, unlike the real metal; the moments lower that metal by about 8 meV per Sr atom), fcc Ag and tetragonal In.", "Our list of phases has no other structure of this formula, so none was compared."], "values": {"formation_energy_eV_per_atom": -0.234, "energy_above_hull_meV_per_atom": 52, "cohesive_energy_eV_per_atom": 2.73, "band_gap_eV": 0.0, "states_at_fermi_level_per_eV_per_atom": 0.4, "unenhanced_sommerfeld_coefficient_mJ_per_K2_per_mol_of_atoms": 0.95, "density_g_per_cm3": 7.27, "volume_Å3_per_atom": 24.86, "magnetic_order": "none", "dimensions_of_bonding": 3, "is_polar": false, "nearest_neighbours_Å": {"Ag–Ag": 2.7, "Ag–In": 2.84, "Sr–Ag": 3.53}, "neighbours": {"Sr": "8 Ag at 3.53 Å and 8 In at 3.79 Å", "Ag1": "8 In at 2.84 Å [cube]", "Ag2": "1 Ag at 2.70 Å, 4 In at 2.84 Å and 4 Sr at 3.53 Å", "In": "4 Ag at 2.84 Å, 5 In (4 at 3.26 and 1 at 3.33 Å) and 2 Sr at 3.79 Å"}, "lowest_mixture_of_other_formulas": [{"formula": "SrAg6In6", "space_group": "Immm", "share_of_atoms": 0.487, "formation_energy_eV_per_atom": -0.208, "structure_is_from": "Alexandria"}, {"formula": "SrAgIn3", "space_group": "I4mm", "share_of_atoms": 0.438, "formation_energy_eV_per_atom": -0.415, "structure_is_by_analogy": true}, {"formula": "Ag5In", "space_group": "C2/m", "share_of_atoms": 0.075, "formation_energy_eV_per_atom": -0.04, "structure_is_from": "Alexandria"}], "energy_above_that_mixture_meV_per_atom": 52}, "structure": {"cell": {"a": 4.612, "c": 9.347}, "sites": [["Sr", "1a", 0, 0, 0], ["Ag", "1b", 0, 0, 0.5], ["Ag", "2h", 0.5, 0.5, 0.1445], ["In", "4i", 0, 0.5, 0.3221]], "relaxed_in": "r²SCAN", "before_relaxation": {"source": "a calculated one from the Alexandria database", "space_group": "P4/mmm", "cell": {"a": 4.65, "c": 9.532}, "sites": [["Sr", "1a", 0, 0, 0], ["Ag", "1b", 0, 0, 0.5], ["Ag", "2h", 0.5, 0.5, 0.143], ["In", "4i", 0, 0.5, 0.3216]]}}, "notes_on_the_results": {"notes": ["No lower state came from starting with parallel spins."]}, "run_times": {"relaxation_and_ground_state": ["The learned potential PET-MAD, first guess at the structure, which DFT may not use (8 atoms): 18 s on 4 vCPUs (AMD EPYC).", "r²SCAN single point, 5 runs (8 atoms): from 6 s (192 k-points, light settings) to 13 s (432 k-points) on 4 vCPUs (AMD EPYC), summing to 52 s.", "r²SCAN relaxation (8 atoms, 192 k-points, 6 steps): 20 s on 4 vCPUs (AMD EPYC).", "r²SCAN single point with band energies (8 atoms, 216 k-points, bands at 121 k-points): 31 s on 4 vCPUs (AMD EPYC).", "Together these used 8.1 vCPU-minutes."]}}